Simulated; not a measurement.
{"material": "amorphous SiO₂/largely crystalline HfO₂ with an oxide layer of 75% Ga and 25% W", "family": "dipole layers between amorphous silica and largely crystalline hafnia", "design": {"dopant": "W", "codopant": "Ga", "share": 75}, "added_cations_1e14_per_cm2": {"Ga": 5.44, "W": 1.81}, "method": "Learned potentials made this structure. NEP89 quenched the two films, and PET-MAD relaxed them, and then, with every mass set to 25 u, melted the middle of the stack at 5000 K, held it at 3200 K for 4.5 ps, cooled it to 1400 K in 9 ps and then to 100 K, and relaxed it. r²SCAN at 500 eV (PAW, Γ point, dipole correction) then relaxed it for up to 12 steps, towards 0.12 eV/Å. Atoms tagged 0 stayed where the potentials put them, and those tagged 2 moved as one body. The undoped stacks' and crystalline oxides' values were calculated beforehand in the DFT code, with the same PAW files. A threshold shift is the vacuum step of a blank, which is the same stack with a layer of HfO₂, less this stack's.", "check_against_measurements": "This method missed its check: for six elements, differences between mean shifts were 0.32 V off, where 0.25 was allowed and predicting no change gives 0.44. That supports a large change's direction, and not its size. The other quantities are unchecked. No measured shift was compared for Ga. No measured shift was compared for W.", "limits": "There is no silicon channel, gate metal or fixed charge, and the layer was put at the interface by hand. The potentials have no explicit long-range electrostatics. PET-MAD's energies favour large dipoles more than r²SCAN's do, so it probably exaggerates differences between layers. The slab's free faces can set its gap. The melt's height is fixed by an assumed volume for each oxide, which the added thickness mostly repeats.", "note": "This is one small glass. Its step scatters from glass to glass by 0.6 to 1.2 V, depending on the layer, so only the mean of many is a prediction. A state's shares are as the DFT code divides it among the atoms, and another division would give other shares.", "zero_of_the_shifts": "The blank only adds HfO₂ to HfO₂, which should shift nothing, yet its vacuum step lies 0.26 ± 0.05 V from that of the stack with no layer, for an unknown cause. So the zero of these shifts is unsure by about that much, and those from the blank were mostly more negative than the measured ones.", "threshold_shift_of_all_cells_V": {"mean": 0.185, "standard_error": 0.071, "cells": 127, "mean_from_the_stack_with_no_layer": 0.453}, "r2SCAN": {"vacuum_step_hafnia_less_silica_eV": -0.808, "slab_gap_eV": 3.404, "highest_filled_state_shares": {"O": 0.95, "Si": 0.0, "Hf": 0.05, "Ga": 0.0, "W": 0.0}, "lowest_empty_state_shares": {"O": 0.41, "Si": 0.0, "Hf": 0.06, "Ga": 0.01, "W": 0.52}, "threshold_shift_V": 0.034, "largest_force_left_eV_per_angstrom": 0.039, "dopants": {"Ga": {"effective_coordination_number": 3.88, "oxygen_bond_angstrom": 1.857, "share_of_its_oxygens_on_Si": 0.43, "share_of_its_oxygens_on_Hf": 0.48}, "W": {"effective_coordination_number": 3.99, "oxygen_bond_angstrom": 1.783, "share_of_its_oxygens_on_Si": 0.0, "share_of_its_oxygens_on_Hf": 0.62}}, "Si_O_Si_bridges": 43, "oxygens_on_one_Si": 10, "O_O_bonds": 0}, "structure_from_the_learned_potentials": {"cell_angstrom": [10.5, 10.5, 29.0], "elements": "O O O O O O Si O O O O Si O Si O O O O O O Si Si O O O Si O O Si Si O O Si O O O Si Si O O O Si O Si O Si O O O O O Si Si Si O O Si Si O Si O Si O Si O O O Si O O O Si O O O Hf O O O Hf Hf Hf O O O Hf Hf O O O O O O O O O O O Hf O O Hf O Hf O Hf O O Hf Hf O O Hf O O Hf Hf Hf O O O O O Hf Hf Hf O O O O O O Hf O O O Hf Hf O O Hf Hf O O O Ga O O W O O O O Ga O Ga O O Ga W O O Ga Ga O O O", "tags": "10001101011011010100010001101011110100110100101110011000110110110010001012112222121121221212222111111221211221212112211222212111121221121112221211111111111111111111111", "positions_angstrom": [[0.368, 5.434, 12.737], [0.661, 9.747, 8.093], [6.392, 0.08, 5.829], [7.056, 6.276, 7.718], [9.857, 1.645, 12.138], [6.657, 4.288, 9.562], [3.548, 4.322, 8.34], [1.086, 2.298, 14.337], [1.014, 5.761, 5.47], [2.118, 7.976, 9.003], [7.71, 8.655, 10.41], [2.032, 4.522, 5.769], [4.113, 6.206, 11.875], [6.342, 9.306, 9.841], [0.21, 8.219, 5.975], [8.849, 2.061, 9.43], [8.786, 9.761, 6.818], [3.758, 5.258, 9.602], [6.623, 9.384, 8.243], [3.448, 2.837, 8.988], [7.683, 5.137, 8.649], [4.675, 7.76, 11.771], [4.848, 4.446, 7.371], [6.923, 8.059, 5.893], [3.56, 4.6, 5.118], [0.786, 7.039, 9.209], [5.014, 3.609, 11.372], [0.083, 6.417, 7.882], [1.861, 9.597, 9.168], [8.781, 2.547, 7.843], [8.965, 7.235, 12.119], [2.4, 4.145, 11.641], [2.477, 10.037, 12.016], [3.428, 8.725, 12.149], [0.452, 0.403, 5.715], [10.294, 3.74, 10.806], [10.4, 6.648, 6.272], [6.131, 1.59, 6.396], [1.157, 5.842, 10.204], [8.682, 5.734, 14.182], [1.228, 3.154, 5.32], [0.91, 4.764, 11.366], [7.602, 1.926, 6.955], [0.953, 1.858, 6.282], [10.165, 7.959, 9.925], [5.069, 4.354, 5.764], [8.48, 6.032, 9.776], [5.155, 8.264, 10.274], [7.716, 2.987, 11.553], [2.431, 1.623, 6.891], [10.278, 2.245, 7.336], [10.221, 1.717, 13.726], [9.181, 2.567, 10.955], [3.51, 1.493, 8.083], [5.62, 2.829, 5.444], [5.017, 1.381, 7.549], [8.755, 7.453, 10.531], [6.626, 4.139, 11.191], [8.871, 6.285, 5.785], [3.804, 4.805, 11.16], [1.502, 9.89, 10.71], [7.275, 6.494, 6.127], [6.867, 5.434, 12.035], [9.812, 6.545, 13.292], [2.263, 4.556, 7.381], [8.531, 4.134, 7.711], [6.05, 0.306, 10.424], [10.399, 9.663, 6.648], [6.222, 5.468, 5.372], [3.064, 0.186, 8.892], [1.584, 10.155, 13.334], [7.186, 9.444, 6.708], [1.152, 9.122, 16.2], [3.951, 10.146, 23.87], [6.6, 1.842, 15.788], [5.725, 7.887, 19.839], [9.188, 2.5, 21.869], [7.448, 7.706, 23.825], [7.453, 10.149, 23.873], [5.699, 3.747, 23.453], [3.776, 10.471, 18.619], [7.45, 1.089, 22.348], [6.464, 7.453, 17.994], [8.568, 1.662, 17.992], [3.949, 2.453, 23.82], [6.013, 8.693, 16.433], [3.954, 6.334, 22.347], [9.2, 10.47, 22.059], [5.418, 9.988, 14.865], [3.948, 4.897, 23.878], [5.772, 10.257, 18.218], [2.194, 2.493, 21.867], [0.454, 4.893, 23.882], [9.196, 7.747, 21.867], [5.702, 10.47, 22.055], [2.097, 3.773, 18.075], [3.394, 6.822, 15.395], [7.904, 4.369, 16.58], [1.799, 2.611, 16.259], [7.761, 9.929, 16.556], [9.581, 9.377, 18.63], [5.703, 8.999, 23.445], [5.696, 2.497, 21.864], [1.964, 2.448, 19.65], [7.449, 4.898, 23.882], [9.004, 2.68, 19.782], [4.025, 8.899, 17.057], [0.444, 2.451, 23.823], [9.198, 3.748, 23.457], [7.287, 5.388, 18.086], [5.702, 5.218, 22.063], [4.052, 9.044, 20.0], [7.45, 6.337, 22.353], [4.042, 6.555, 20.152], [5.275, 5.144, 17.261], [2.204, 8.996, 23.445], [0.454, 6.331, 22.35], [7.696, 10.44, 18.756], [0.163, 1.184, 16.706], [2.21, 7.742, 21.861], [7.443, 2.455, 23.825], [3.958, 7.704, 23.818], [9.202, 5.221, 22.07], [2.407, 7.704, 19.786], [3.95, 1.084, 22.345], [0.603, 5.231, 18.164], [0.504, 6.816, 20.137], [7.468, 8.976, 20.085], [9.236, 6.265, 18.195], [0.459, 7.702, 23.817], [5.664, 1.717, 13.132], [2.202, 5.215, 22.06], [9.201, 9.0, 23.45], [3.657, 1.638, 15.478], [3.652, 1.337, 20.109], [0.452, 10.142, 23.876], [8.64, 1.181, 16.063], [9.098, 7.66, 19.728], [0.384, 1.366, 20.1], [2.198, 10.467, 22.056], [0.449, 1.083, 22.35], [2.2, 3.747, 23.453], [1.979, 6.771, 17.936], [5.703, 7.746, 21.861], [7.4, 6.494, 20.18], [0.473, 9.34, 14.465], [0.159, 3.939, 19.627], [7.636, 1.207, 20.268], [4.452, 5.365, 15.684], [6.232, 7.062, 15.372], [5.872, 7.846, 12.825], [7.653, 3.993, 19.38], [2.394, 1.312, 17.852], [2.525, 7.948, 16.569], [9.067, 2.644, 14.561], [0.583, 10.166, 17.735], [9.705, 0.262, 14.407], [3.336, 0.9, 11.852], [9.184, 4.38, 15.348], [5.254, 1.241, 14.802], [3.181, 4.133, 15.663], [1.91, 9.429, 18.806], [5.0, 1.328, 11.45], [6.611, 6.35, 13.622], [0.056, 7.625, 14.189], [5.446, 4.876, 14.291], [0.275, 4.296, 16.348]]}, "structure_after_r2SCAN": {"cell_angstrom": [10.5, 10.5, 29.0], "elements": "O O O O O O Si O O O O Si O Si O O O O O O Si Si O O O Si O O Si Si O O Si O O O Si Si O O O Si O Si O Si O O O O O Si Si Si O O Si Si O Si O Si O Si O O O Si O O O Si O O O Hf O O O Hf Hf Hf O O O Hf Hf O O O O O O O O O O O Hf O O Hf O Hf O Hf O O Hf Hf O O Hf O O Hf Hf Hf O O O O O Hf Hf Hf O O O O O O Hf O O O Hf Hf O O Hf Hf O O O Ga O O W O O O O Ga O Ga O O Ga W O O Ga Ga O O O", "tags": "10001101011011010100010001101011110100110100101110011000110110110010001012112222121121221212222111111221211221212112211222212111121221121112221211111111111111111111111", "positions_angstrom": [[0.259, 5.342, 12.76], [0.661, 9.747, 8.093], [6.392, 0.08, 5.829], [7.056, 6.276, 7.718], [9.708, 1.522, 12.089], [6.63, 4.276, 9.525], [3.548, 4.322, 8.34], [0.849, 2.161, 14.29], [1.014, 5.761, 5.47], [2.088, 7.961, 9.033], [7.67, 8.653, 10.431], [2.032, 4.522, 5.769], [4.048, 6.182, 11.87], [6.302, 9.281, 9.834], [0.21, 8.219, 5.975], [8.809, 2.026, 9.406], [8.786, 9.761, 6.818], [3.701, 5.264, 9.603], [6.623, 9.384, 8.243], [3.448, 2.837, 8.988], [7.683, 5.137, 8.649], [4.64, 7.725, 11.746], [4.848, 4.446, 7.371], [6.923, 8.059, 5.893], [3.56, 4.6, 5.118], [0.744, 7.036, 9.232], [4.941, 3.569, 11.321], [0.083, 6.417, 7.882], [1.857, 9.591, 9.168], [8.781, 2.547, 7.843], [8.931, 7.193, 12.112], [2.336, 4.127, 11.637], [2.402, 9.976, 12.037], [3.397, 8.697, 12.108], [0.452, 0.403, 5.715], [10.245, 3.664, 10.821], [10.4, 6.648, 6.272], [6.131, 1.59, 6.396], [1.057, 5.829, 10.241], [8.509, 5.617, 14.134], [1.228, 3.154, 5.32], [0.832, 4.721, 11.381], [7.602, 1.926, 6.955], [0.953, 1.858, 6.282], [10.114, 7.969, 9.912], [5.069, 4.354, 5.764], [8.46, 6.021, 9.786], [5.131, 8.212, 10.245], [7.642, 2.946, 11.516], [2.431, 1.623, 6.891], [10.278, 2.245, 7.336], [9.989, 1.576, 13.69], [9.106, 2.511, 10.937], [3.51, 1.493, 8.083], [5.62, 2.829, 5.444], [5.017, 1.381, 7.549], [8.717, 7.45, 10.538], [6.553, 4.092, 11.146], [8.871, 6.285, 5.785], [3.74, 4.781, 11.156], [1.47, 9.892, 10.698], [7.275, 6.494, 6.127], [6.775, 5.382, 12.0], [9.679, 6.435, 13.306], [2.263, 4.556, 7.381], [8.531, 4.134, 7.711], [5.947, 0.267, 10.422], [10.399, 9.663, 6.648], [6.222, 5.468, 5.372], [3.064, 0.186, 8.892], [1.471, 9.987, 13.327], [7.186, 9.444, 6.708], [0.964, 9.025, 16.166], [3.699, 9.914, 23.776], [6.332, 1.674, 15.834], [5.493, 7.779, 19.755], [8.935, 2.267, 21.774], [7.195, 7.474, 23.73], [7.201, 9.916, 23.779], [5.446, 3.515, 23.358], [3.521, 10.257, 18.581], [7.198, 0.856, 22.253], [6.235, 7.262, 17.924], [8.337, 1.475, 17.927], [3.696, 2.221, 23.726], [5.763, 8.517, 16.383], [3.701, 6.101, 22.252], [8.948, 10.237, 21.965], [5.166, 9.862, 14.836], [3.695, 4.664, 23.784], [5.544, 9.896, 18.285], [1.941, 2.261, 21.773], [0.201, 4.661, 23.788], [8.943, 7.515, 21.773], [5.45, 10.238, 21.961], [1.844, 3.578, 17.998], [3.163, 6.688, 15.299], [7.608, 4.21, 16.475], [1.57, 2.436, 16.205], [7.497, 9.767, 16.5], [9.357, 9.165, 18.552], [5.45, 8.766, 23.351], [5.444, 2.264, 21.77], [1.702, 2.246, 19.576], [7.196, 4.666, 23.788], [8.747, 2.495, 19.701], [3.78, 8.711, 17.004], [0.191, 2.219, 23.729], [8.945, 3.516, 23.363], [7.006, 5.199, 18.01], [5.45, 4.985, 21.968], [3.766, 8.848, 19.975], [7.198, 6.104, 22.258], [3.811, 6.363, 20.047], [4.991, 4.991, 17.162], [1.952, 8.763, 23.351], [0.202, 6.098, 22.256], [7.495, 10.225, 18.7], [-0.089, 1.019, 16.64], [1.957, 7.51, 21.766], [7.19, 2.223, 23.731], [3.705, 7.472, 23.724], [8.949, 4.989, 21.976], [2.172, 7.478, 19.703], [3.698, 0.852, 22.251], [0.342, 5.045, 18.105], [0.259, 6.568, 20.035], [7.273, 8.774, 20.047], [8.973, 6.044, 18.112], [0.206, 7.469, 23.723], [5.575, 1.629, 13.14], [1.949, 4.983, 21.966], [8.949, 8.768, 23.356], [3.432, 1.513, 15.444], [3.402, 1.138, 20.032], [0.199, 9.91, 23.782], [8.398, 1.004, 16.01], [8.852, 7.435, 19.644], [0.137, 1.132, 19.992], [1.946, 10.235, 21.962], [0.197, 0.851, 22.256], [1.947, 3.515, 23.358], [1.723, 6.577, 17.833], [5.45, 7.514, 21.766], [7.143, 6.298, 20.084], [0.3, 9.225, 14.436], [-0.083, 3.721, 19.559], [7.398, 1.006, 20.183], [4.194, 5.208, 15.576], [5.994, 6.898, 15.319], [5.84, 7.786, 12.797], [7.388, 3.786, 19.283], [2.12, 1.092, 17.79], [2.273, 7.776, 16.492], [8.806, 2.475, 14.502], [0.37, 10.033, 17.714], [9.497, 0.103, 14.336], [3.254, 0.857, 11.962], [8.928, 4.218, 15.29], [5.032, 1.118, 14.774], [2.911, 3.99, 15.563], [1.67, 9.224, 18.765], [4.901, 1.273, 11.464], [6.44, 6.226, 13.602], [-0.11, 7.488, 14.261], [5.219, 4.739, 14.19], [-0.0, 4.114, 16.3]]}, "run_times": ["melt and quench of 2 cells with the learned potential PET-MAD, 64 runs (167 atoms): 2,090 to 6,713 s each on 4 vCPUs (AMD EPYC, Intel Xeon).", "r²SCAN relaxation, 127 runs (167 atoms): 114 to 1,337 s each on 16 vCPUs (AMD EPYC, Intel Xeon).", "HSE06 single point, 4 runs (167 atoms): 432 to 1,443 s each on 16 vCPUs (AMD EPYC, Intel Xeon)."]}